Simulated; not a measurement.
{"step": "cyclo[CCH(O)CH2CH2CCHCH2CH2]* + O* → cyclo[CCH(O)CH2CH2CCHCH2CH]* + OH*", "face": "Ru(0001)", "about": "Part of a network of reactions for the thermal atomic layer deposition of Ru on itself. The slab was cut from the crystal at rev-vdW-DF2's lattice (a = 2.711, c = 4.276 Å), and is 6.4 Å thick, with its lowest 50% of atoms held. In rev-vdW-DF2's tests of this slab with Cl, CO and an adatom, a finer k-mesh than the energies' moved an energy of adsorption by up to 0.01 eV (0.5%), a wider cell (where the site was the same) by 0.01 eV (0.6%), and more held layers by 0.07 eV (3.3%), where the percentages are of those energies' mean size.", "method": "Plane-wave PAW DFT in our DFT code. rev-vdW-DF2 made the structures and vibrations, from starts that learned potentials proposed, and r²SCAN+rVV10, optB88-vdW and RPBE are single points on those structures. optB88-vdW is close kin to rev-vdW-DF2, so their agreement shows little, and RPBE has no dispersion, so it binds large fragments too weakly. A star marks what is adsorbed. Each fragment is alone in its cell on a clean face, where a film that grows is crowded and rough. Energies are electronic, with no zero-point energy unless they say so. The slab is Ru100, with its lowest 50 atoms held, in a cell of 1.59 nm² by 25 Å, with a dipole correction. Its k-mesh is 2×2 shifted for structures and 3×3 shifted for energies, which are extrapolated from a Gaussian smearing of 0.2 eV. Each energy had a search for lower electronic states. rev-vdW-DF2's also tested for a magnet, and the other methods have spin only where it found one. Wavenumbers are with the slab held still, so by the reduced mass the stretch of a bond to one of its atoms is too low, by up to about half where that atom is much the lighter. Reactants and products are each at their lowest found, and apart, from runs that aren't among those timed here. Atoms count as bonded within 1.22 times the sum of their covalent radii plus 0.1 Å, and hollows of different stacking aren't told apart.", "search": "The learned potential PET-MAD began 18 scans and 40 guesses with the bonds half made, and refined the lowest, which it also tried at 24 other places. Another learned potential climbed from 32 copies of the lowest tops. DFT tried 4 of the lowest paths, and a lower one may exist. Moves between sites and conformers are taken to be faster than the step. One calculator jumped between all these structures, which is the likely cause of any warning on its trajectory's energy.", "known_errors": ["Against 15 barriers of small molecules on Ru, Rh, Ir and NiAl, derived from measurements (three are those of functionals that match molecular beams, one of them RPBE), the mean absolute error was 0.41 eV (46% of the mean size) in rev-vdW-DF2, 0.50 (55%) in r²SCAN+rVV10, 0.35 (39%) in optB88-vdW and 0.16 (18%) in RPBE. On average rev-vdW-DF2 put the 7 from the gas 0.56 eV (77%) too low, the 5 splittings on the surface 0.29 eV (31%) too low and the 3 recombinations 0.28 eV (22%) too high. In rev-vdW-DF2, 29 differences between them of over 0.2 eV (0.87 on average) were 58% off, and 86% had the right sign. So rev-vdW-DF2 missed our pass mark (0.2 eV and 25%, with differences under 50% off and 85% right in sign). RPBE met it. Trends between faces are barely tested. No measured case had a halogen, a precursor or a large ligand, or was on Mo or a silicide.", "A random 162 steps were searched again on PET-MAD alone, about three times as hard and from another seed. In rev-vdW-DF2 its top was over 0.1 eV lower (about 14% of a typical barrier) in 24, and that much higher in 11. Only 10 of the lower ones were converged saddles that lead to the products, and those were at most 0.5 eV lower.", "As a test of the program alone, VASP made r²SCAN+rVV10 single points on the same structures for 1099 steps of smaller fragments without spin. Its barriers differed from our DFT code's by a mean 0.004 eV (0.6% of their mean size), and by at most 0.03."], "outcome": "The top is a saddle that was converged on DFT's forces, with a negative curvature along its mode. DFT relaxations from its two sides gave the structures before and after it. Those could stop at 0.05 eV/Å, so either may be a shelf and no true minimum.", "top_above_the_reactants_eV": {"rev-vdW-DF2": 1.32, "r²SCAN+rVV10": 1.41, "optB88-vdW": 1.39, "RPBE": 1.4, "range": "0.09 eV, 7% of their mean size (0.09 eV without RPBE)"}, "reaction_energy_eV": {"rev-vdW-DF2": 0.43, "r²SCAN+rVV10": 0.52, "optB88-vdW": 0.45, "RPBE": 0.44, "range": "0.09 eV, 20% of their mean size (0.09 eV without RPBE)", "signs": "agree"}, "rates": {"about": "By transition-state theory, at kT/h over the highest in free energy of the top and the two sides, with no tunnelling, diffusion or count of equivalent paths. Where two fragments meet, a constant is per site, and is to be multiplied by both coverages. The adsorbate's atoms vibrate harmonically on a rigid slab, with imaginary modes and those under 50 cm⁻¹ raised to that, which understates the entropy of what is loosely bound.", "°C": [200, 300, 400], "forward": {"rev-vdW-DF2_zero_point_change_to_the_top_eV": -0.14, "rev-vdW-DF2_prefactor_over_the_top_at_300_°C_per_s": "8.3e+12", "log10_rate_constant_per_s": {"rev-vdW-DF2": [0.3, 2.6, 4.2], "r²SCAN+rVV10": [-0.7, 1.7, 3.5], "optB88-vdW": [-0.5, 1.9, 3.6], "RPBE": [-0.6, 1.8, 3.5], "range": [1.0, 0.9, 0.7], "range_without_RPBE": [1.0, 0.9, 0.7]}}, "backward": {"rev-vdW-DF2_zero_point_change_to_the_top_eV": -0.1, "rev-vdW-DF2_prefactor_over_the_top_at_300_°C_per_s": "2.5e+12", "log10_rate_constant_per_s": {"rev-vdW-DF2": [4.0, 5.4, 6.5], "r²SCAN+rVV10": [4.0, 5.4, 6.5], "optB88-vdW": [3.4, 4.9, 6.0], "RPBE": [3.2, 4.8, 5.9], "range": [0.8, 0.6, 0.6], "range_without_RPBE": [0.6, 0.5, 0.5]}}}, "in_rev-vdW-DF2": {"apart": {"cyclo[CCH(O)CH2CH2CCHCH2CH2]*": "O to 1 Ru; C to 2 Ru (×2); H to 1 Ru; C to 1 Ru", "O*": "O to 3 Ru", "OH*": "O to 3 Ru", "cyclo[CCH(O)CH2CH2CCHCH2CH]*": "O to 1 Ru; C to 2 Ru (×2); C to 1 Ru (×2)"}, "along_the_path": {"before": {"eV_against_the_top_on_the_structures_mesh": -0.82, "parting_C5–H6_Å": 1.1, "forming_H6–O20_Å": 1.98, "bonded": "O to 1 Ru; C to 2 Ru (×2); C to 1 Ru; O to 3 Ru"}, "top": {"eV_against_the_top_on_the_structures_mesh": 0.0, "parting_C5–H6_Å": 1.45, "forming_H6–O20_Å": 1.22, "bonded": "O to 1 Ru; C to 2 Ru (×2); C to 1 Ru (×2); H to 1 Ru; O to 3 Ru"}, "after": {"eV_against_the_top_on_the_structures_mesh": -0.86, "parting_C5–H6_Å": 3.75, "forming_H6–O20_Å": 0.97, "bonded": "O to 1 Ru; C to 2 Ru (×2); C to 1 Ru (×2); O to 3 Ru"}}, "at_the_top": {"bonds_to_the_slab_Å": {"O1–Ru(s)": [1.96], "C4–Ru(s)": [2.09, 2.12], "C5–Ru(s)": [2.33], "H6–Ru(s)": [1.91], "C11–Ru(s)": [2.19], "C13–Ru(s)": [2.07, 2.11], "O20–Ru(s)": [2.03, 2.04, 2.25]}, "own_bonds_Å": {"O1–C2": 1.42, "C2–C4": 1.52, "C4–C5": 1.5, "C5–C8": 1.53, "C8–C11": 1.53, "C11–C13": 1.48, "C13–C14": 1.52, "C2–C17": 1.54, "C14–C17": 1.54, "H6–O20": 1.22}, "bader_charge_e": -1.75, "bader_charges_e": {"O1": -0.96, "C2": 0.51, "C4": -0.29, "C5": -0.25, "C8": 0.05, "C11": -0.14, "C13": -0.29, "C14": 0.04, "C17": 0.04, "O20": -0.95}, "work_function_eV": {"clean": 5.29, "with_it": 4.66}, "d_band_centre_of_the_bonded_atoms_when_clean_eV": -1.46, "largest_move_of_a_slab_atom_Å": 0.12, "wavenumbers_cm-1": "1303i 114 134 165 186 234 271 291 319 349 358 369 379 411 432 440 495 550 570 632 659 686 787 802 827 848 881 889 908 947 968 973 1000 1035 1079 1085 1100 1116 1134 1153 1173 1214 1231 1238 1252 1297 1300 1393 1401 1434 1483 2567 2790 2825 2853 2902 2906 2941 2953 2997", "structure_Å": "O1 0.00 0.00 1.98; C2 -1.01 -0.74 2.64; H3 -1.52 -0.05 3.35; C4 -2.06 -1.30 1.69; C5 -3.21 -2.07 2.25; H6 -4.58 -1.85 1.84; H7 -3.71 -1.42 3.02; C8 -2.98 -3.46 2.85; H9 -2.62 -3.36 3.90; H10 -3.93 -4.00 2.93; C11 -1.97 -4.29 2.07; H12 -1.82 -5.27 2.55; C13 -0.71 -3.63 1.66; C14 0.26 -2.99 2.64; H15 1.18 -2.60 2.12; H16 0.67 -3.77 3.31; C17 -0.32 -1.84 3.48; H18 -1.03 -2.24 4.22; H19 0.49 -1.36 4.04; O20 -5.64 -1.47 1.37; Ru(s) 0.03 -0.01 0.03; Ru(s) -1.30 -2.37 0.07; Ru(s) -2.64 -0.04 0.07; Ru(s) -4.03 -2.39 0.09; Ru(s) -2.71 -4.74 0.06; Ru(s) 0.04 -4.71 0.05; Ru(s) -6.85 -2.43 0.05; Ru(s) -5.43 0.07 0.05"}}, "notes": ["Whatever has over nine atoms other than H is in a wider cell than the rest. Each energy is taken against its own cell's clean slab."], "run_times": ["a search for a fragment's poses with the learned potential PET-MAD (119 atoms): 856 s on 16 vCPUs (AMD EPYC).", "a search for a step's saddles with the learned potential PET-MAD (120 atoms): 589 s on 16 vCPUs (AMD EPYC).", "rev-vdW-DF2 search for a saddle and its ends in our DFT code, with the learned potential PET-MAD choosing the steps, 2 runs (120 atoms): 1,951 to 3,572 s each on 16 vCPUs (Intel Xeon).", "rev-vdW-DF2 relaxation of a slab in our DFT code (100 atoms): 82 s on 16 vCPUs (AMD EPYC).", "rev-vdW-DF2 single point on a slab in our DFT code, with a search for lower electronic states, 3 runs (100 to 120 atoms): 47 to 1,822 s each on 16 vCPUs (AMD EPYC, Intel Xeon).", "r²SCAN+rVV10 single point on a slab in our DFT code, with a search for lower electronic states, 2 runs (100 to 120 atoms): 266 to 762 s each on 16 vCPUs (AMD EPYC, Intel Xeon).", "optB88-vdW single point on a slab in our DFT code, with a search for lower electronic states, 2 runs (100 to 120 atoms): 78 to 101 s each on 16 vCPUs (AMD EPYC).", "RPBE single point on a slab in our DFT code, with a search for lower electronic states, 2 runs (100 to 120 atoms): 54 to 288 s each on 16 vCPUs (AMD EPYC, Intel Xeon).", "searches for saddles and their ends with a learned potential, and not DFT (120 atoms): 16 s on one shared H100.", "rev-vdW-DF2 force constants of an adsorbate by finite differences in our DFT code, 4 runs (120 atoms): 991 to 1,922 s each on 16 vCPUs (AMD EPYC, Intel Xeon)."]}